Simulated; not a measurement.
{"formula": "Cs2HgF", "space_group": "C2/m", "property": "plasma frequency and Fermi velocity", "method": {"name": "r²SCAN+rVV10", "program": "The DFT code and BoltzTraP2 26.3.1", "known_error": "In our tests on 28 metals, its plasma frequencies missed the measured ones by 13% in the median and were mostly too high, most of all in the magnets Fe and FeSn, at 1.7 and 2.6 times the measured."}, "notes": ["BoltzTraP2 interpolated the bands from 11756 irreducible k-points. The sums over the Fermi surface are at 300 K, without spin–orbit coupling. The plasma frequency is Drude's, unscreened. All electrons are taken to have one mean free path λ, which isn't calculated. Correlations that make electrons heavier are left out."], "structure": {"cell": {"a": 21.948, "b": 5.932, "c": 4.724, "beta": 95.59}, "sites": [["Cs", "4i", 0.0879, 0, 0.3003], ["Cs", "4i", 0.2889, 0, 0.7827], ["Hg", "4i", 0.4598, 0, 0.2321], ["F", "4i", 0.2149, 0, 0.2486]], "relaxed_in": "r²SCAN+rVV10", "starting_structure": "a calculated one from the Alexandria database"}, "values": {"plasma_frequency_eV": 2.32, "rms_fermi_velocity_1e5_m_per_s": 3.8, "resistivity_times_mean_free_path_1e-16_ohm_m2": 39.8, "lowest_plasma_frequency_eV": 0.44, "highest_plasma_frequency_eV": 3.31, "resistivity_times_mean_free_path_along_best_axis_1e-16_ohm_m2": 20.6, "resistivity_times_mean_free_path_along_worst_axis_1e-16_ohm_m2": null}, "ground_state": {"method": "r²SCAN+rVV10", "program": "dft", "energy_above_hull_meV_per_atom": 52, "magnetic_order": "none"}, "notes_on_the_results": {"notes": ["The plasma frequency is 3.31 eV along c, 2.25 along b and 0.44 normal to the bc plane, with a root mean square of 2.32. On their own k-mesh, these sums have 0.55 states per eV and atom at the Fermi level.", "The resistivity times λ is 20.6 × 10⁻¹⁶ Ω m² along c, 38.5 along b and 1100 normal to the bc plane, with a harmonic mean of 39.8. A product of over 999 isn't given as a value, since it is only rough, and the k-mesh's noise can make it far too low."]}, "run_times": {"this_property": ["r²SCAN+rVV10 single point with band energies, 13 runs (8 atoms, 160 k-points): from 10 s (bands at 192 k-points) to 2.5 min (bands at 3,918 k-points) on 16 vCPUs, summing to 9.3 min.", "BoltzTraP2, band interpolation and Boltzmann transport, 4 runs (8 atoms, 3 bands): from 3 s (80 irreducible k-points) to 8 s (1,470 irreducible k-points) on 4 vCPUs (AMD EPYC), summing to 18 s.", "BoltzTraP2, band interpolation and Boltzmann transport, 2 runs (8 atoms, 3 bands): 36 s (4,163 irreducible k-points) and 8.0 min (11,756 irreducible k-points) on 32 vCPUs (Intel Xeon).", "Together these used 7.1 vCPU-hours."]}}